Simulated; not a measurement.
{"formula": "HgOsO4", "space_group": "C2/c", "property": "Bader charges", "method": {"name": "r²SCAN+rVV10, with Bader's analysis of the density", "program": "our DFT code", "known_error": "In our tests on over 100 crystals, our DFT code's and VASP's mean charges of an element differed by 0.01 e in the median, and by about 0.3 e at most, in perchlorates, where our DFT code's match a calculation with all the electrons."}, "notes": ["A Bader charge is not an oxidation state: in a salt it's usually smaller, and in an alloy it also counts how the atoms share the space.", "Our own script averages the atoms' charges, and gives any maximum of the density on a bond between two like atoms of a non-metal or metalloid to those atoms.", "Electrons between the atoms, as in an electride, count as an atom's unless the density has a maximum there.", "The values leave out spin–orbit coupling."], "structure": {"cell": {"a": 9.038, "b": 10.595, "c": 5.407, "beta": 120.97}, "sites": [["Hg", "4e", 0, 0.0092, 0.25], ["Os", "4e", 0, 0.6381, 0.25], ["O", "8f", 0.0985, 0.2665, 0.048], ["O", "8f", 0.1541, 0.4536, 0.7428]], "relaxed_in": "r²SCAN+rVV10", "starting_structure": "a calculated one from the Alexandria database"}, "values": {"mean_charges_e": {"Hg": 0.34, "Os": 2.75, "O": -0.77}, "mean_basin_volumes_Å3": {"Hg": 29.3, "Os": 11.8, "O": 16.8}}, "ground_state": {"method": "r²SCAN+rVV10", "program": "our DFT code", "energy_above_hull_meV_per_atom": 97, "magnetic_order": "none"}, "notes_on_the_results": {"notes": ["The basins leave out 2% of the cell, where the density is under 0.001 electrons per bohr³."]}, "run_times": {"this_property": ["Our DFT code, r²SCAN+rVV10 single point with Bader charges (12 atoms, 441 k-points): 28 s on 16 vCPUs (Intel Xeon)."]}}